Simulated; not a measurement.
{"formula": "Ir4SiP", "space_group": "P4/mmm", "property": "plasma frequency and Fermi velocity", "method": {"name": "r²SCAN", "program": "The DFT code and BoltzTraP2 26.3.1", "known_error": "In our tests on 28 metals, its plasma frequencies missed the measured ones by 13% in the median and were mostly too high, most of all in the magnets Fe and FeSn, at 1.7 and 2.6 times the measured."}, "notes": ["BoltzTraP2 interpolated the bands from 1404 irreducible k-points. The sums over the Fermi surface are at 300 K, without spin–orbit coupling. The plasma frequency is Drude's, unscreened. All electrons are taken to have one mean free path λ, which isn't calculated. Correlations that make electrons heavier are left out."], "values": {"plasma_frequency_eV": 8.25, "rms_fermi_velocity_1e5_m_per_s": 7.85, "resistivity_times_mean_free_path_1e-16_ohm_m2": 6.79, "lowest_plasma_frequency_eV": 8.14, "highest_plasma_frequency_eV": 8.3, "resistivity_times_mean_free_path_along_best_axis_1e-16_ohm_m2": 6.71, "resistivity_times_mean_free_path_along_worst_axis_1e-16_ohm_m2": 6.96}, "structure": {"cell": {"a": 3.942, "c": 5.582}, "sites": [["Ir", "4i", 0, 0.5, 0.2533], ["Si", "1a", 0, 0, 0], ["P", "1d", 0.5, 0.5, 0.5]], "relaxed_in": "r²SCAN", "starting_structure": "a calculated one from the Open Quantum Materials Database"}, "ground_state": {"method": "r²SCAN", "program": "dft", "energy_above_hull_meV_per_atom": 0, "magnetic_order": "none"}, "notes_on_the_results": {"notes": ["The plasma frequency is 8.30 eV in the ab plane and 8.14 along c, with a root mean square of 8.25. On their own k-mesh, these sums have 0.61 states per eV and atom at the Fermi level.", "The resistivity times λ is 6.71 × 10⁻¹⁶ Ω m² in the ab plane and 6.96 along c, with a harmonic mean of 6.79."]}, "run_times": {"this_property": ["r²SCAN single point with band energies, 5 runs (6 atoms, 490 k-points): from 10 s (bands at 90 k-points) to 21 s (bands at 320 k-points) on 4 vCPUs (AMD EPYC), summing to 76 s.", "r²SCAN single point with band energies, 2 runs (6 atoms, 490 k-points): 8 s (bands at 540 k-points) and 11 s (bands at 1,404 k-points) on 16 vCPUs (AMD EPYC).", "BoltzTraP2, band interpolation and Boltzmann transport, 4 runs (6 atoms, 9 bands): from 18 s (90 irreducible k-points) to 35 s (1,404 irreducible k-points) on 4 vCPUs (AMD EPYC), summing to 98 s.", "Together these used 17 vCPU-minutes."]}}